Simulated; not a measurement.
{"formula": "Na4Y3BiO8", "space_group": "R-3m", "property": "electric field gradients and quadrupole couplings", "method": {"name": "r²SCAN", "program": "dft", "known_error": "In our tests on 74 crystals, 83 quadrupole couplings of various elements lay typically 10% from the measured ones, and within 25% four times in five, though small ones can be far off."}, "notes": ["The gradients are for atoms at rest. Vzz is the tensor's principal value of largest size. A coupling is the size of eQVzz/h, for the isotope's tabulated quadrupole moment Q (Stone, IAEA, INDC(NDS)-0833, 2021, and for Bi arXiv:2503.19488). A site's number counts its element's sites in the structure's order. The gradients are calculated with harder PAW data than usual, which can change the gradients at elements other than Bi by about a tenth.", "Spin–orbit coupling is left out, which can move the gradients at and beside Bi. In our tests it moved some heavy elements' by next to nothing, and Bi's in Bi₂Se₃ by over half.", "The remaining notes are on the crystal's structure and ground state.", "With spin–orbit coupling a gap in r²SCAN is usually too narrow, so it needn't be nearer the real one than the gap without."], "values": {"sites": {"Na1": {"Vzz_1e21_V_per_m2": -0.27, "asymmetry": 0.0, "isotope": "23Na", "quadrupole_coupling_size_MHz": 0.684, "highest_NQR_line_MHz": 0.342}, "Na2": {"Vzz_1e21_V_per_m2": 0.186, "asymmetry": 0.35, "isotope": "23Na", "quadrupole_coupling_size_MHz": 0.469, "highest_NQR_line_MHz": 0.239}, "Y": {"Vzz_1e21_V_per_m2": 6.3, "asymmetry": 0.4}, "Bi": {"Vzz_1e21_V_per_m2": 6.46, "asymmetry": 0.0, "Vzz_axis": "along c", "isotope": "209Bi", "quadrupole_coupling_size_MHz": 65.9, "highest_NQR_line_MHz": 11.0}, "O1": {"Vzz_1e21_V_per_m2": -0.01, "asymmetry": 0.0, "isotope": "17O", "quadrupole_coupling_size_MHz": 0.0063, "highest_NQR_line_MHz": 0.0019}, "O2": {"Vzz_1e21_V_per_m2": 3.13, "asymmetry": 0.08, "isotope": "17O", "quadrupole_coupling_size_MHz": 1.94, "highest_NQR_line_MHz": 0.58}}}, "structure": {"cell": {"a": 6.864, "c": 16.566}, "sites": [["Na", "3a", 0, 0, 0], ["Na", "9e", 0.5, 0, 0], ["Y", "9d", 0.5, 0, 0.5], ["Bi", "3b", 0, 0, 0.5], ["O", "6c", 0, 0, 0.2371], ["O", "18h", 0.1608, 0.8392, 0.0937]], "relaxed_in": "r²SCAN", "starting_structure": "a calculated one from the Alexandria database"}, "ground_state": {"method": "r²SCAN", "program": "dft", "energy_above_hull_meV_per_atom": 29, "magnetic_order": "none"}, "notes_on_the_results": {"notes": ["By Löwdin's projections, Bi's p orbital along the axis of Vzz holds 0.59 electrons, and the two across it 0.57 each on average. These counts move charge from anions to cations, so they compare only between sites with like neighbours, and to about 0.03 electron. In our tests an imbalance of under 0.2 electron followed the gradient poorly.", "The remaining notes are on the crystal's structure and ground state.", "Without spin–orbit coupling, a wide gap in r²SCAN of an oxide of Bi is typically within about 10% of the measured edge of absorption."]}, "run_times": {"this_property": ["r²SCAN single point with electric field gradients (16 atoms, 6×6×6 k-mesh, 800 eV cutoff): 19 s on 4 vCPUs (Intel Xeon).", "r²SCAN single point (16 atoms, 6×6×6 k-mesh): 28 s on 4 vCPUs (Intel Xeon).", "Together these used 3.1 vCPU-minutes."]}}